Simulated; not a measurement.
{"formula": "Cs4BiH", "space_group": "C2/c", "property": "Bader charges", "method": {"name": "r²SCAN+rVV10, with Bader's analysis of the density", "program": "our DFT code", "known_error": "In our tests on over 100 crystals, our DFT code's and VASP's mean charges of an element differed by 0.01 e in the median, and by about 0.3 e at most, in perchlorates, where our DFT code's match a calculation with all the electrons."}, "notes": ["A Bader charge is not an oxidation state: in a salt it's usually smaller, and in an alloy it also counts how the atoms share the space.", "Our own script averages the atoms' charges, and gives any maximum of the density on a bond between two like atoms of a non-metal or metalloid to those atoms.", "The values leave out spin–orbit coupling.", "The remaining notes are on the crystal's structure and ground state.", "Without spin–orbit coupling, the gap in r²SCAN+rVV10 of a compound of Pb, Bi or Po can be far wider than the real one, as it is in PbTe and Bi₂Te₃.", "With spin–orbit coupling a gap in r²SCAN+rVV10 is usually too narrow, so it needn't be nearer the real one than the gap without."], "structure": {"cell": {"a": 10.201, "b": 15.608, "c": 7.1, "beta": 107.07}, "sites": [["Cs", "8f", 0.1071, 0.1521, 0.0566], ["Cs", "8f", 0.2009, 0.4234, 0.3521], ["Bi", "4e", 0, 0.6428, 0.25], ["H", "4e", 0, -0.0063, 0.25]], "relaxed_in": "r²SCAN+rVV10", "starting_structure": "a calculated one from the Alexandria database"}, "values": {"mean_charges_e": {"Cs": 0.65, "Bi": -1.83, "H": -0.76}, "mean_basin_volumes_Å3": {"Cs": 43.6, "Bi": 75.7, "H": 20.0}}, "ground_state": {"method": "r²SCAN+rVV10", "program": "our DFT code", "energy_above_hull_meV_per_atom": 50, "magnetic_order": "none"}, "run_times": {"this_property": ["Our DFT code, r²SCAN+rVV10 single point with Bader charges (12 atoms, 80 k-points): 10 s on 16 vCPUs (AMD EPYC)."]}}